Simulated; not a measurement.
{"formula": "Mg6Ir7Al16", "space_group": "Fm-3m", "property": "relaxed structure and formation energy", "method": {"name": "r²SCAN", "program": "dft", "known_error": "On alloys and other crystals with few anions or none in our tests, it missed measured formation enthalpies by 0.05 eV per atom and volumes by 1.5% on average. Its competing phases and elements may have used any of our builds. Put on one zero, their energies agreed within 0.13 meV per atom in nine of ten, but about one magnetic run in fifty ended in another state."}, "notes": ["A learned potential took the relaxation's first steps, and DFT finished it. No distortion of lower symmetry was looked for, except any that an order of spins or orbitals brings, so the crystal may be unstable against one.", "The values with spin–orbit coupling rest on a further run, with no atom moved. All the others leave it out.", "The hull is built from a list of measured and predicted phases of these elements, in the same method. Most of those were relaxed by a learned potential and then loosely by DFT, which in a few left the potential's cell as it was.", "In our tests the cohesive energies of 22 transition metals missed by 0.4 eV per atom on average, and a compound carries its elements' errors in proportion.", "The states at the Fermi level are averaged over about 0.1 eV.", "A label such as Ir1 counts that element's sites, in the structure's order.", "The formation energy is relative to hcp Mg, fcc Ir and fcc Al.", "Our list of phases has no other structure of this formula, so none was compared."], "values": {"formation_energy_eV_per_atom": -0.699, "energy_above_hull_meV_per_atom": 0, "cohesive_energy_eV_per_atom": 4.75, "band_gap_eV": 0.0, "states_at_fermi_level_per_eV_per_atom": 0.4, "unenhanced_sommerfeld_coefficient_mJ_per_K2_per_mol_of_atoms": 0.95, "density_g_per_cm3": 6.93, "volume_Å3_per_atom": 15.88, "magnetic_order": "none", "formation_energy_with_spin_orbit_eV_per_atom": -0.695, "band_gap_with_spin_orbit_eV": 0.0, "states_at_fermi_level_with_spin_orbit_per_eV_per_atom": 0.34, "dimensions_of_bonding": 3, "is_polar": false, "nearest_neighbours_Å": {"Ir–Al": 2.5, "Mg–Al": 2.94}, "neighbours": {"Mg": "8 Al (4 at 2.94 and 4 at 3.03 Å), 4 Ir at 3.13 Å and 4 Mg at 3.47 Å", "Ir1": "8 Al at 2.54 Å [cube]", "Ir2": "8 Al (4 at 2.50 and 4 at 2.70 Å) and 4 Mg at 3.13 Å [icosahedron]", "Al1": "4 Ir (1 at 2.54 and 3 at 2.70 Å), 6 Al (3 at 2.74 and 3 at 2.93 Å) and 3 Mg at 3.03 Å", "Al2": "3 Ir at 2.50 Å, 6 Al (3 at 2.74 and 3 at 2.85 Å) and 3 Mg at 2.94 Å [icosahedron]"}, "lowest_mixture_of_other_formulas": [{"formula": "Ir2Al5", "space_group": "P6_3/mmc", "share_of_atoms": 0.724, "formation_energy_eV_per_atom": -0.814, "structure_is_by_analogy": true}, {"formula": "Mg2IrAl", "space_group": "P6_3/mmc", "share_of_atoms": 0.138, "formation_energy_eV_per_atom": -0.562, "structure_is_from": "Alexandria"}, {"formula": "Mg", "share_of_atoms": 0.138}], "energy_above_that_mixture_meV_per_atom": -32}, "structure": {"cell": {"a": 12.26}, "sites": [["Mg", "24e", 0.3001, 0, 0], ["Ir", "4a", 0, 0, 0], ["Ir", "24d", 0, 0.25, 0.25], ["Al", "32f", 0.1194, 0.1194, 0.1194], ["Al", "32f", 0.3321, 0.3321, 0.3321]], "relaxed_in": "r²SCAN", "before_relaxation": {"source": "a guess, made by putting other elements into another crystal's structure, and relaxing or resizing it with learned potentials", "space_group": "Fm-3m", "cell": {"a": 12.269}, "sites": [["Mg", "24e", 0.2986, 0, 0], ["Ir", "4a", 0, 0, 0], ["Ir", "24d", 0, 0.25, 0.25], ["Al", "32f", 0.1196, 0.1196, 0.1196], ["Al", "32f", 0.3335, 0.3335, 0.3335]]}}, "notes_on_the_results": {"notes": ["The relaxed crystal is itself among the listed phases, one built by analogy with a form of Ti₆Ir₇Al₁₆.", "No lower state came from starting with parallel or opposed spins. The first, coarse run had moments, which died in the relaxation."]}, "run_times": {"relaxation_and_ground_state": ["The learned potential PET-MAD, first guess at the structure, which DFT may not use (29 atoms): 21 s on 4 vCPUs (AMD EPYC).", "r²SCAN single point, 4 runs (29 atoms): from 10 s (4×4×4 k-mesh, light settings) to 19 s (4×4×4 k-mesh, spin-polarised, light settings) on 4 vCPUs (AMD EPYC), summing to 57 s.", "r²SCAN single point, 6 runs: from 9 s (29 atoms, 6×6×6 k-mesh) to 51 s (58 atoms, 32 k-points, spin-polarised, light settings) on 16 vCPUs (AMD EPYC), summing to 2.7 min.", "r²SCAN relaxation, 2 runs (29 atoms, 5×5×5 k-mesh, spin-polarised, 6 steps): 23 to 25 s each on 16 vCPUs (AMD EPYC).", "r²SCAN single point with band energies (29 atoms, 5×5×5 k-mesh, bands at 29 k-points): 10 s on 16 vCPUs (AMD EPYC).", "r²SCAN single point with density of states (29 atoms, 4×4×4 k-mesh, 8×8×8 k-mesh for the density of states): 10 s on 16 vCPUs (AMD EPYC).", "r²SCAN+SOC single point with density of states (29 atoms, 4×4×4 k-mesh, 8×8×8 k-mesh for the density of states): 32 s on 16 vCPUs (AMD EPYC).", "Together these used 75 vCPU-minutes."]}}